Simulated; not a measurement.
{"formula": "Ba3Ca3Ag4", "space_group": "Amm2", "property": "optical response and colour of a metal", "method": {"name": "r²SCAN", "program": "dft", "known_error": "In our tests on 21 metals, its reflectance near 633 nm missed the measured one by 4 percentage points in the median, but by 19 to 28 in copper, TiN and AuAl₂, and in an earlier test by 38 in VN."}, "notes": ["The spectrum is that of independent particles, without local fields or spin–orbit coupling. The free electrons' damping isn't calculated, but taken as 0.1 eV. The transitions between bands are smeared by 0.1 eV, and their lifetimes, which would smooth peaks and dips, are left out.", "A reflectance is a flat surface's at normal incidence, and the colour is that of its mirror reflection in daylight. They and ε are means over polarisations. The film is free-standing and has that mean ε, and the sunlight is AM1.5G. The sphere is far smaller than the wavelength, and a value for a range is a mean over photon energy.", "r²SCAN puts the filled d bands of Ag too high, so any transitions from them begin too low, in a true metal by some tenths of an eV.", "The lowest plasmon is taken as the first energy at which ε₁ rises through zero with an ε₂ under 2, or under 5 if that zero is sharp. The strongest peak of energy loss can lie far higher. Over 8 eV ε₁ often grazes zero, so the plasmon can be many eV wide, and another zero could have counted. Its energy hasn't been tested against measurement."], "values": {"unscreened_plasma_energy_of_free_electrons_eV": 2.23, "least_unscreened_plasma_energy_over_polarisations_eV": 2.03, "polarisation_of_plasmon_and_onset": "along a", "lowest_plasmon_eV": 8.11, "interband_onset_eV": null, "reflectance_percent": {"450 nm": 49, "550 nm": 58, "633 nm": 63, "650 nm": 64}, "permittivity_at_633_nm": {"ε1": -7.4, "ε2": 8.1}, "interband_ε2": {"0.5 eV": 75, "0.75 eV": 46, "1 eV": 32, "1.25 eV": 22, "1.5 eV": 15, "2 eV": 7.7, "3 eV": 4.7, "5 eV": 3.0}, "plasmonic_quality_−ε1/ε2_at_633_nm": 0.91, "colour_CIELAB": {"L*": 80, "a*": 3, "b*": 8, "C*": 8}, "sunlight_absorbed_by_an_opaque_piece_percent": 36, "daylight_through_a_10_nm_film_percent": 50, "width_of_hyperbolic_range_eV": 0.0, "absorption_of_a_small_sphere_in_water_um2_per_um3": {"400 to 700 nm": 42, "700 to 1350 nm": 6.5}, "mean_interband_ε2_from_800_to_2500_nm": 35}, "structure": {"cell": {"a": 4.669, "b": 12.155, "c": 12.257}, "sites": [["Ba", "2a", 0, 0, 0], ["Ba", "4d", 0, 0.1689, 0.34], ["Ca", "2a", 0, 0, 0.6667], ["Ca", "4e", 0.5, 0.2416, 0.5924], ["Ag", "2b", 0.5, 0, 0.2129], ["Ag", "2b", 0.5, 0, 0.477], ["Ag", "4e", 0.5, 0.1176, 0.824]], "relaxed_in": "r²SCAN", "starting_structure": "a calculated one from the Alexandria database"}, "ground_state": {"method": "r²SCAN", "program": "dft", "energy_above_hull_meV_per_atom": 26, "magnetic_order": "none"}, "notes_on_the_results": {"notes": ["The free electrons' plasma energy is 2.23 eV (2.4 along a, 2.2 along b and 2.0 along c). The plasmon is given for light polarised along a, where the crystal conducts best. That polarisation's ε₁ first rises through zero at 4.53 eV, but with an ε₂ of 2.4 that is too damped to count as a plasmon. With such a loss a zero counts only if its width is under a fifth of its energy, and this one's width is 1.55 eV. The lowest zero that is sharp, or has little loss, is the plasmon at 8.11 eV. By axis, the lowest plasmons are: none under 8 eV (a zero at 4.53 eV is too damped) along a, 7.91 eV (a zero at 4.49 eV is too damped) along b and 4.31 eV along c.", "Up to 8 eV, the mean ε₂ of the transitions between bands has a local peak of 3.3 at 5.7 eV. For light polarised along a, the ε₂ of the transitions between bands is already over 1 at 0.3 eV, the lowest energy that is looked at, so no onset is given. A clear window, in which it stays under 1 just above the plasmon, is looked for only where the plasmon lies under 5 eV.", "At 633 nm, depending on the polarisation, it reflects 58% along a, 65% along b and 66% along c, a contrast of 8 points.", "Between 0.5 and 5 eV, a small sphere of it in water absorbs with its most prominent peak at 3.48 eV, where its cross-section for each volume is 113 μm² per μm³ and ε is −2.6 + 2.4i for the polarisation that absorbs most. The sphere's plasmon needs ε₁ near −3.5 and a small ε₂.", "From 5.50 eV to 5.78 eV, ε₁ is negative for one polarisation and positive for another, and that is the widest of several such stretches. But to count as hyperbolic it has to be larger in size than ε₂ in both, and no such range is 0.05 eV wide. Within that stretch it comes nearest at 5.66 eV, where ε is −0.10 + 3.3i along a, −0.22 + 3.4i along b and 0.19 + 3.2i along c."]}, "run_times": {"this_property": ["r²SCAN single point with independent-particle optics (10 atoms, 180 k-points, 123 empty bands, k·p interpolation between the k-points): 72 min on 4 vCPUs (AMD EPYC)."]}}